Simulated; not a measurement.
{"formula": "Ag5PSe6", "space_group": "C2/m", "property": "orbital make-up of the electronic states", "method": {"name": "r²SCAN, with Löwdin's projections of the states", "program": "our DFT code", "known_error": "In our tests on 61 crystals, our DFT code and VASP agreed within 0.05 eV on a centre and 1 point on a share nine times in ten, but another choice of orbitals often changes a share by 10 to 60% of itself, and typically moves a centre by 0.1 eV, or by 0.3 for an early metal's d and 0.7 for a metal's p."}, "notes": ["Our DFT code projects the states on free atoms' orbitals, made orthogonal by Löwdin's method, and our own script averages over energy, so counts and shares are approximate.", "A shell's centre is the mean energy of the middle 80% of its filled states, over all its element's atoms, and its marks are the means around their 10% and 90% points. Its count includes its share of the bonds, so a formally empty shell has one too.", "Energies are from the Fermi level, and states are counted down to −12 eV, or −17 for P 3p and Se 4p. A shell may have gaps between its marks, so its centre is a mean and needn't be a level. Weight in a distant band can pull a mark far out, and the centre too.", "Densities of states are of both spins, and are converged to about 5%, except beside narrow peaks and in dips. Those at the Fermi level are averaged over about 0.1 eV, so beside a steep edge they take in its tail.", "The rest of the states lies in shells that aren't named, such as most elements' outer s, or in no orbital, as between the atoms. Most metals' empty p shells aren't projected on, so their neighbours' counts and shares take in part of that weight.", "These states are calculated without spin–orbit coupling, which would split Se 4p."], "values": {"filled_shells": {"Ag 4d": {"electrons_per_atom": 9.7, "centre_eV": -4.18, "lower_mark_eV": -5.3, "upper_mark_eV": -2.7}, "P 3p": {"electrons_per_atom": 2.9, "centre_eV": null, "lower_mark_eV": null, "upper_mark_eV": -2.3}, "Se 4p": {"electrons_per_atom": 4.6, "centre_eV": -3.27, "lower_mark_eV": -5.9, "upper_mark_eV": -0.7}}, "states_at_the_fermi_level_per_eV_per_atom": 0.44, "mean_states_per_eV_per_atom_in_ranges_from_the_fermi_level": {"−1.5 to 0 eV": 0.51, "−0.3 to 0 eV": 0.48, "0 to 0.3 eV": 0.5, "0 to 1.5 eV": 0.22}, "shares_at_the_fermi_level_percent": {"Se 4p": 69, "Ag 4d": 18, "P 3p": 1, "the rest": 11}, "states_at_the_fermi_level_per_eV_per_atom_of_its_element": {"Ag 4d": 0.19, "P 3p": 0.07, "Se 4p": 0.61}}, "structure": {"cell": {"a": 6.874, "b": 11.525, "c": 6.722, "beta": 111.46}, "sites": [["Ag", "2a", 0, 0, 0], ["Ag", "4g", 0, 0.3432, 0], ["Ag", "4h", 0, 0.1728, 0.5], ["P", "2d", 0, 0.5, 0.5], ["Se", "4i", 0.2515, 0, 0.7009], ["Se", "8j", 0.2168, 0.3452, 0.7523]], "relaxed_in": "r²SCAN", "starting_structure": "a calculated one from the Alexandria database"}, "ground_state": {"method": "r²SCAN", "program": "our DFT code", "energy_above_hull_meV_per_atom": 100, "magnetic_order": "none"}, "notes_on_the_results": {"notes": ["Part of P 3p lies far down, among the s bands, which pull its lower mark down to −13.1 eV, and can pull its centre too, which comes out at −5.52 eV, so neither is given as a value.", "Within 1.5 eV of the Fermi level the density of states, per eV and atom and averaged over about 0.1 eV, is highest (0.70) at the lower end of that range. Within 1.5 eV of the Fermi level it is lowest (0.000) at +1.35 eV."]}, "run_times": {"this_property": ["Our DFT code, r²SCAN single point with density of states (12 atoms, 294 k-points, 1,584-point k-mesh for the density of states): 62 s on 16 vCPUs (Intel Xeon)."]}}